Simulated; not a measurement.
{"formula": "BiFeO3", "space_group": "R3c", "property": "relaxed structure and ground state", "method": {"name": "AM05", "program": "VASP 6.6.1", "in_general": "The crystal is relaxed with density functional theory in VASP, a plane-wave PAW code, using AM05, a GGA functional, with spin. DFT starts from a learned potential's guess (PET-MAD or PET-OMat) where that lies near the starting structure, and from the starting structure too where the guess goes far. A few collinear magnetic orders are tried wherever a moment survives, and the relaxation keeps the starting symmetry unless such an order lowers it. All this is at 0 K, for perfectly ordered crystals, without zero-point energy, spin–orbit coupling, a Hubbard U or long-range dispersion forces. VASP gives the energies, forces and stresses, and our own optimiser moves the atoms and the cell, with the stress corrected for the finite cutoff.", "caveats": ["Spin–orbit coupling, which is left out, may narrow or close this gap. In our tests on 266 insulators with bismuth, pooled over methods from PBE and r²SCAN to hybrids and G₀W₀, it took 0.45 eV off the gap in the median, and up to 1.7."]}, "caution": "Some of these results are doubtful; see the notes after them.", "values": {"volume_Å3_per_atom": 12.21, "density_g_per_cm3": 8.51, "band_gap_eV": 0.87, "least_direct_gap_eV": 0.87, "magnetic_order": "antiferromagnetic", "net_spin_moment_μB_per_formula_unit": 0.0, "largest_atomic_spin_moment_μB": 3.4}, "structure": {"cell": {"a": 5.551, "c": 13.731}, "sites": [["Bi", "6a", 0, 0, 0], ["Fe", "6a", 0, 0, 0.225], ["O", "18b", 0.1034, 0.3502, 0.288]], "relaxed_in": "AM05", "starting_structure": "a measured one from the Crystallography Open Database", "before_relaxation": {"space_group": "R3c", "cell": {"a": 5.579, "c": 13.869}, "sites": [["Bi", "6a", 0, 0, 0], ["Fe", "6a", 0, 0, 0.2202], ["O", "18b", 0.1136, 0.3514, 0.2852]]}}, "measured": ["Measured at 298 K: a = 5.579 Å and c = 13.869 Å (Palewicz et al., Acta Crystallographica B, 2007; COD 2102909). The relaxed volume is 2.0% smaller. In the measured cell, the relaxed fractional coordinates put every atom within 0.06 Å of its measured place."], "notes_on_the_results": {"notes": ["Relaxed BiFeO₃: space group R3c, 10 atoms in the primitive cell, 12.21 Å³ per atom, 8.51 g/cm³", "Neighbours: Bi has 6 O (3 at 2.29 and 3 at 2.46 Å). Fe has 6 O (3 at 1.93 and 3 at 2.12 Å) [FeO₆ octahedron, angles 80 to 102°]. O has 2 Fe at 1.93 and 2.12 Å and 2 Bi at 2.29 and 2.46 Å. The shortest Bi–Fe distance is 3.09 Å, Bi–Bi 3.94 Å and Fe–Fe 3.94 Å.", "Elemental O couldn't be calculated in AM05, so there is no formation energy.", "Magnetism: antiferromagnetic, with no net moment. Spins are opposed in all of the Fe–Fe pairs at 3.94 Å and in none at 5.55 Å. The spins form alternating (001) layers, 2.3 Å apart. The pairs that O bridges at over 140° are Fe–O–Fe at 3.94 Å (152°), all opposed. The moments within atomic spheres, whose radii are about 0.4 of each atom's shortest bond and so grow with it, are Fe ±3.40, O ±0.07 μB.", "This is the lowest state found from 22 collinear starts. On one structure close to the final one, rougher runs with fewer k-points give the states these energies in meV per Fe, by the share of Fe–Fe pairs that are opposed: this order (all at 3.94 Å), −372; 2/3 at 3.94 Å, −256; half at 3.94 Å, −185; 1/3 at 3.94 Å, −139; parallel, 0. With each relaxed and with the full k-points, this state lies 254 meV per Fe below parallel spins. In the list, the states at −139 and 0 are metals.", "The starting symmetry leaves electrons in a partly filled degenerate level, which this order's lower symmetry splits. Parallel spins weren't found with it split alike, so the difference between the two isn't a coupling of spins alone, and isn't counted as one.", "Band gap (AM05): 0.87 eV, direct, at a point near k = (0, 0.01, 1.23). The conduction bands are as low at the zone-boundary point k = (0, 0, 1.5), to within 0.01 eV. Spin–orbit coupling, which is left out, may narrow or close this gap. In our tests on 266 insulators with bismuth, pooled over methods from PBE and r²SCAN to hybrids and G₀W₀, it took 0.45 eV off the gap in the median, and up to 1.7. Here k is in the reciprocal axes of the conventional cell."]}, "run_times": {"this_calculation": ["VASP, AM05 single point, 21 runs (10 atoms): from 22 s (5×5×5 k-mesh, light settings) to 2.4 min (432 k-points, spin-polarised) on 16 vCPUs, summing to 22 min.", "VASP, AM05 single point, 10 runs (20 atoms, 64 k-points, spin-polarised, light settings): 89 s to 10 min each on 32 vCPUs (AMD EPYC), summing to 37 min.", "The learned potential PET-OMat, finite-difference Hessian to precondition DFT's relaxation, 4 runs (10 atoms): 9 to 11 s each on 4 vCPUs (AMD EPYC), summing to 40 s.", "VASP, AM05 relaxation, 4 runs (10 atoms, spin-polarised): from 5.1 min (108 k-points, 6 steps) to 8.8 min (196 k-points, 6 steps) on 16 vCPUs, summing to 28 min.", "VASP, AM05 single point with band energies (10 atoms, 196 k-points, bands at 217 k-points, spin-polarised): 5.5 min on 16 vCPUs (AMD EPYC).", "Together these used 35 vCPU-hours."]}}